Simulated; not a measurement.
{"formula": "Ca4O(PO4)2", "space_group": "P2_1", "property": "effective masses", "method": {"name": "r²SCAN without spin–orbit coupling or phonons, as the bare bands' conductivity masses, averaged over each edge's carriers at 300 K", "program": "The DFT code and BoltzTraP2 26.3.1", "known_error": "We have no test on bands as narrow as its holes', whose masses depend strongly on the functional, and whose real carriers often hop as small polarons, while in our tests the electrons' masses of 12 semiconductors were 8% off HSE06's."}, "notes": ["A carrier's mass is the harmonic mean over directions.", "The distance to the next band is the least at one k-point, among the states within 0.1 eV of the edge.", "A density-of-states mass gives the effective density of states at 300 K, and can lie under the conductivity mass where a band isn't parabolic.", "Values are capped at 50 mₑ. A heavier mass is only rough, and the interpolation's noise can make it far too light.", "Coordinates of k are in the reciprocal axes of the conventional cell.", "The remaining notes are on the crystal's structure and ground state.", "The gap in r²SCAN is typically 20 to 30% too narrow, by our tests."], "structure": {"cell": {"a": 6.999, "b": 11.944, "c": 9.432, "beta": 90.85}, "sites": [["Ca", "2a", 0.0133, 0, 0.3628], ["Ca", "2a", 0.0324, 0.7748, 0.8935], ["Ca", "2a", 0.2301, 0.2348, 0.4683], ["Ca", "2a", 0.248, 0.5098, 0.0127], ["Ca", "2a", 0.2583, 0.0395, 0.7436], ["Ca", "2a", 0.2708, 0.7312, 0.2526], ["Ca", "2a", 0.4675, 0.2297, 0.1027], ["Ca", "2a", 0.4867, 0.9848, 0.4127], ["P", "2a", 0.2319, 0.3229, 0.7852], ["P", "2a", 0.239, 0.008, 0.0895], ["P", "2a", 0.2368, 0.4726, 0.3198], ["P", "2a", 0.2904, 0.7571, 0.6248], ["O", "2a", 0.0425, 0.2985, 0.7064], ["O", "2a", 0.0797, 0.5491, 0.2612], ["O", "2a", 0.0825, 0.958, 0.9929], ["O", "2a", 0.096, 0.6955, 0.6263], ["O", "2a", 0.1653, 0.1172, 0.1596], ["O", "2a", 0.2089, 0.4347, 0.4745], ["O", "2a", 0.2288, 0.2952, 0.9446], ["O", "2a", 0.2309, 0.0592, 0.5099], ["O", "2a", 0.2476, 0.3655, 0.227], ["O", "2a", 0.2645, 0.6932, 0.0156], ["O", "2a", 0.2705, 0.4509, 0.774], ["O", "2a", 0.2901, 0.9293, 0.2137], ["O", "2a", 0.2891, 0.8419, 0.75], ["O", "2a", 0.3276, 0.8143, 0.4835], ["O", "2a", 0.3851, 0.2528, 0.7113], ["O", "2a", 0.4137, 0.0373, -0.0014], ["O", "2a", 0.4218, 0.5406, 0.314], ["O", "2a", 0.4585, 0.6748, 0.6578]], "relaxed_in": "r²SCAN", "starting_structure": "a measured one from the Crystallography Open Database"}, "values": {"electron_mass_mₑ": 0.57, "electron_masses_by_direction_mₑ": {"along b": 0.55, "along a": 0.57, "along c": 0.6}, "electron_density_of_states_mass_mₑ": 0.56, "effective_density_of_conduction_states_at_300_K_per_cm3": 1.1e+19, "conduction_bottom_at": "Γ", "distance_to_the_next_conduction_band_eV": 0.77, "hole_mass_mₑ": 27, "hole_masses_by_direction_mₑ": {"along a": 9.6, "along b": "over 50", "along c": "over 50"}, "hole_density_of_states_mass_mₑ": 17, "effective_density_of_valence_states_at_300_K_per_cm3": 1.8e+21, "valence_top_at": "zone-boundary point k = (0, 0, 0.5)", "distance_to_the_next_valence_band_eV": 0.0}, "ground_state": {"method": "r²SCAN", "program": "dft", "energy_above_hull_meV_per_atom": 0, "magnetic_order": "none"}, "notes_on_the_results": {"notes": ["The valence band comes within 0.02 eV of its top at Γ too.", "Holes, whose edge lies at the zone-boundary point k = (0, 0, 0.5): 9.58 mₑ along a, 230 along b and 1100 along c, with a harmonic mean of 27.4. Their band comes within 0.02 eV of that edge at Γ, where the gap counts as direct. Their density-of-states mass, with all bands and valleys, is 17.0 mₑ. At the edge's own wavevector, the next band lies 0.01 eV lower. Among the states within 0.1 eV of the edge, that vertical distance falls to zero."]}, "run_times": {"this_property": ["r²SCAN single point with band energies, 6 runs (60 atoms, 12 k-points): from 33 s (bands at 5 k-points) to 5.0 min (bands at 320 k-points) on 16 vCPUs (AMD EPYC), summing to 18 min.", "BoltzTraP2, band interpolation and Boltzmann transport (60 atoms, 14 bands, 279 irreducible k-points): 10 s on 4 vCPUs (Intel Xeon).", "Together these used 4.8 vCPU-hours."]}}